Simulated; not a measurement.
{"formula": "In2S3", "space_group": "I4_1/amd", "property": "electronic permittivity and Born charges", "method": {"name": "HSE06 perturbation theory, with the ions held, on the structure from r²SCAN", "program": "dft", "known_error": "In our tests of HSE06 on 19 crystals without moments, the electronic permittivity was typically 2% from the measured one, and at worst 35% too low."}, "notes": ["The structure's stability wasn't tested in HSE06.", "The remaining notes are on the crystal's structure and ground state.", "The gap in r²SCAN is typically 20 to 30% too narrow, by our tests."], "caution": "Some of these results are doubtful; see the notes after them.", "values": {"electronic_permittivity": null, "refractive_index": null, "principal_refractive_indices": null, "birefringence": null, "reflectance_below_the_gap": null, "electronic_polarisability_Å3_per_formula_unit": null, "electronic_permittivity_tensor": null, "born_charges_e": null}, "structure": {"origin_choice": 2, "cell": {"a": 7.679, "c": 32.648}, "sites": [["In", "8c", 0, 0, 0], ["In", "8e", 0, 0.25, 0.2045], ["In", "16h", 0, 0.0181, 0.6679], ["S", "16h", 0, 0.0066, 0.7493], ["S", "16h", 0, 0.0119, 0.0778], ["S", "16h", 0, 0.0217, 0.4129]], "relaxed_in": "r²SCAN", "starting_structure": "a measured one from the Crystallography Open Database"}, "ground_state": {"method": "r²SCAN", "program": "dft", "energy_above_hull_meV_per_atom": 0, "magnetic_order": "none"}, "notes_on_the_results": {"notes": ["The numbers that follow are only as calculated, and are too unsure to count as results. The response to a field didn't converge with the k-points of our usual mesh, and a run on a finer one gave no result.", "Electronic permittivity ε∞, with the ions held: 5.98 in the plane of a and b and 6.00 along c, with a mean of 5.98. Well below the gap and above the vibrations, the mean gives a refractive index of 2.446, and the birefringence is 0.004, with the higher index for a field along c.", "Born charges in e, as means over directions: In1 +3.37 (principal values +2.45, +3.54 and +4.13), In2 +3.36, In3 +3.46 (principal values +2.77, +3.12 and +4.50), S1 −2.40 (principal values −3.30, −2.01 and −1.89), S2 −1.89 (principal values −2.18, −2.09 and −1.40), S3 −2.54 (principal values −3.25, −2.29 and −2.08).", "Where the gap without exact exchange is narrow or closed, as it is here, HSE06's electronic permittivity can be far off."]}, "run_times": {"this_property": ["HSE06 single point (40 atoms, 9 k-points): 2.3 min on 16 vCPUs (AMD EPYC).", "HSE06 DFPT permittivity and Born charges with their ground state (40 atoms, 9 k-points): 30 min on 32 vCPUs (AMD EPYC).", "r²SCAN DFPT permittivity and Born charges with their ground state (40 atoms, 9 k-points): 2.9 min on 16 vCPUs (AMD EPYC).", "r²SCAN DFPT permittivity and Born charges with their ground state (40 atoms, 25 k-points, 128-point k-mesh for the field's response in a reduced basis): 16 min on 32 vCPUs (Intel Xeon).", "HSE06 DFPT permittivity and Born charges with their ground state, out of memory (40 atoms, 75 k-points): 2.7 h on 32 vCPUs (AMD EPYC).", "Together these used 111 vCPU-hours."]}}